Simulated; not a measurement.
{"formula": "NiRhAs", "space_group": "P4/nmm", "property": "orbital make-up of the electronic states", "method": {"name": "r²SCAN, with Löwdin's projections of the states", "program": "our DFT code", "known_error": "In our tests on 61 crystals, our DFT code and VASP agreed within 0.05 eV on a centre and 1 point on a share nine times in ten, but another choice of orbitals often changes a share by 10 to 60% of itself, and typically moves a centre by 0.1 eV, or by 0.3 for an early metal's d and 0.7 for a metal's p."}, "notes": ["Our DFT code projects the states on free atoms' orbitals, made orthogonal by Löwdin's method, and our own script averages over energy, so counts and shares are approximate.", "A shell's centre is the mean energy of the middle 80% of its filled states, over all its element's atoms, and its marks are the means around their 10% and 90% points. Its count includes its share of the bonds, so a formally empty shell has one too.", "Energies are from the Fermi level, and states are counted down to −12 eV, or −17 for As 4s and As 4p. A shell may have gaps between its marks, so its centre is a mean and needn't be a level. Weight in a distant band can pull a mark far out, and the centre too.", "Densities of states are of both spins, and are converged to about 5%, except beside narrow peaks and in dips. Those at the Fermi level are averaged over about 0.1 eV, so beside a steep edge they take in its tail.", "The rest of the states lies in shells that aren't named, such as most elements' outer s, or in no orbital, as between the atoms. Most metals' empty p shells aren't projected on, so their neighbours' counts and shares take in part of that weight."], "structure": {"origin_choice": 2, "cell": {"a": 3.586, "c": 6.105}, "sites": [["Ni", "2a", 0.75, 0.25, 0], ["Rh", "2c", 0.25, 0.25, 0.3617], ["As", "2c", 0.25, 0.25, 0.7493]], "relaxed_in": "r²SCAN", "starting_structure": "a measured one from the Crystallography Open Database"}, "values": {"filled_shells": {"Ni 3d": {"electrons_per_atom": 8.9, "centre_eV": -2.32, "lower_mark_eV": -4.5, "upper_mark_eV": -0.9}, "Rh 4d": {"electrons_per_atom": 8.3, "centre_eV": -2.71, "lower_mark_eV": -5.5, "upper_mark_eV": -1.0}, "As 4s": {"electrons_per_atom": 1.6, "centre_eV": -13.0, "lower_mark_eV": -13.8, "upper_mark_eV": -8.6}, "As 4p": {"electrons_per_atom": 3.5, "centre_eV": -5.61, "lower_mark_eV": -7.4, "upper_mark_eV": -2.5}}, "states_at_the_fermi_level_per_eV_per_atom": 0.14, "mean_states_per_eV_per_atom_in_ranges_from_the_fermi_level": {"−1.5 to 0 eV": 1.02, "−0.3 to 0 eV": 0.15, "0 to 0.3 eV": 0.15, "0 to 1.5 eV": 0.44}, "shares_at_the_fermi_level_percent": {"Ni 3d": 38, "Rh 4d": 32, "As 4p": 22, "As 4s": 5, "the rest": 4}, "states_at_the_fermi_level_per_eV_per_atom_of_its_element": {"Ni 3d": 0.16, "Rh 4d": 0.13, "As 4s": 0.019, "As 4p": 0.092}}, "ground_state": {"method": "r²SCAN", "program": "our DFT code", "energy_above_hull_meV_per_atom": 0, "magnetic_order": "none"}, "notes_on_the_results": {"notes": ["Within 1.5 eV of the Fermi level the density of states, per eV and atom and averaged over about 0.1 eV, is highest (1.95) at −1.20 eV. Within 1.5 eV of the Fermi level it is lowest (0.14) at −0.05 eV."]}, "run_times": {"this_property": ["Our DFT code, r²SCAN single point with density of states (6 atoms, 600 k-points, 3,564-point k-mesh for the density of states): 44 s on 4 vCPUs (AMD EPYC)."]}}